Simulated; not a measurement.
{"formula": "Se", "space_group": "C222_1", "property": "piezoelectric response", "method": {"name": "r²SCAN+rVV10, from the Berry phases and stresses of strained cells, the Born charges and the vibrations at Γ, at 0 K, with the response to a field in r²SCAN", "program": "dft", "known_error": "In our tests of r²SCAN on three crystals like wurtzite, d₃₃ was 2 to 20% from the measured one, and a soft crystal's coefficients, or those whose electrons' and atoms' parts largely cancel, can be much further off."}, "notes": ["The coefficients are the independent ones of one domain, in Voigt's notation, with x along a and y in the plane of a and b. e is for a held strain, and d for a free crystal. Both change sign in the inverted crystal.", "The remaining notes are on the crystal's structure and ground state.", "The crystal's relaxation began in space group C2 with 4 atoms in the primitive cell, and ended within 0.03 Å of the higher symmetry of space group C222_1.", "The gap in r²SCAN+rVV10 is typically 20 to 30% too narrow, by our tests."], "caution": "Some of these results are doubtful; see the notes after them.", "structure": {"cell": {"a": 5.477, "b": 8.5, "c": 5.02}, "sites": [["Se", "8c", 0.1932, 0.1049, 0.1689]], "relaxed_in": "r²SCAN+rVV10", "starting_structure": "a calculated one from the Alexandria database"}, "values": {"largest_longitudinal_e_C_per_m2": 0.24, "largest_longitudinal_d_pC_per_N": 24.3, "largest_shear_d_pC_per_N": null, "size_of_hydrostatic_d_pC_per_N": 0.0, "largest_longitudinal_g_mV_m_per_N": 303, "largest_thickness_coupling_k2_percent": 3.3, "largest_shear_thickness_coupling_k2_percent": 12.0, "largest_clamped_film_e31f_C_per_m2": 0.33, "largest_harvesting_figure_GPa": 1.4, "e_C_per_m2": {"e14": -0.23, "e25": -0.21, "e36": -0.17}, "d_pC_per_N": null, "elastic_constants_GPa": {"C11": 40.1, "C12": 2.8, "C13": -0.3, "C22": 18.8, "C23": 17.9, "C33": 25.8, "C44": 13.8, "C55": 3.1, "C66": 4.0}}, "ground_state": {"method": "r²SCAN+rVV10", "program": "dft", "energy_above_hull_meV_per_atom": 39, "magnetic_order": "none"}, "notes_on_the_results": {"notes": ["Strain coefficients, for a free crystal, as calculated but too unsure to count: d₁₄ = −16.8, d₂₅ = −67.7 and d₃₆ = −42.0 pC/N.", "The longitudinal e is largest in size along (x, y, z) = (0.58, 0.58, 0.58), at −0.24 C/m². Of that, −0.11 comes from the electrons with the atoms held, and −0.13 from the atoms' shifts, to which the vibration at 127 cm⁻¹ gives −0.07.", "A plate's most nearly longitudinal thickness vibration has a coupling k² of up to 3.3%, with the plate's normal along (x, y, z) = (0.64, 0.60, 0.49). Along it, the static permittivity with the cell held is 7.9, and the stiffness against stretching is 22 GPa. A shear thickness vibration's k² is up to 12.0%, with the normal along (x, y, z) = (0.00, 0.72, 0.69). Its motion is along (x, y, z) = (1.00, 0.00, 0.00), with an e of 0.19 C/m² in size and a stiffness at zero field of 3.6 GPa. The static permittivity along that normal is 8.3.", "In a film that its substrate holds in the plane, the transverse coefficient e₃₁,f, which is the charge on its faces for a stretch in the plane, is up to 0.33 C/m² in size, with the film's normal along (x, y, z) = (0.30, 0.67, 0.68). With that normal, e₃₁,f is +0.33 C/m² for a stretch along (x, y, z) = (0.95, −0.14, −0.29), against +0.11 for one across that. Of the +0.33, +0.04 comes from the electrons with the atoms held, and +0.29 from the atoms' shifts, to which the vibration at 127 cm⁻¹ gives +0.18. The harvesting figure e₃₁,f²/ε is up to 1.4 GPa, with the normal along (x, y, z) = (0.32, 0.73, 0.61), where the film's relative permittivity is 8.6.", "The strain coefficients d are too unsure to count one by one, since together they would change by more than a quarter with C₁₁, C₂₂, … C₆₆ each 1 GPa stiffer and the vibrations stiffer by their likely error. Most of that change comes from the elastic constants. So stiffened, the largest shear coefficient would be 47.4 pC/N. The largest longitudinal d is less sensitive, and is 24.3 pC/N in size, with the field along (x, y, z) = (0.58, 0.58, 0.58). A plate's largest voltage coefficient g is less sensitive, and is 303 mV m/N in size, with the field along (x, y, z) = (0.59, 0.59, 0.54). The crystal isn't polar, so an equal pressure on all sides gives no polarisation.", "Those oversensitive figures came out as follows: the largest shear coefficient 67.7 pC/N.", "The remaining notes are on the crystal's structure and ground state.", "Another structure of this formula, a measured one (COD 9008579) in space group P3_221, lies 39 meV per atom below the crystal."]}, "run_times": {"this_property": ["r²SCAN+rVV10 finite-difference Γ-point phonons with their ground state (4 atoms, 128 k-points): 21 s on 16 vCPUs (Intel Xeon).", "r²SCAN DFPT permittivity and Born charges with their ground state (4 atoms, 128 k-points, 336-point k-mesh for the density and further k-points of its own for the field's response): 78 s on 4 vCPUs (Intel Xeon).", "r²SCAN+rVV10 single point with Berry-phase polarisation, 7 runs (4 atoms, 7×7×7 k-mesh): 9 to 15 s each on 4 vCPUs, summing to 76 s.", "Together these used 16 vCPU-minutes."]}}